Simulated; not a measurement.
{"formula": "Ca3YAl8", "space_group": "R3m", "property": "optical response and colour of a metal", "method": {"name": "r²SCAN", "program": "dft", "known_error": "In our tests on 21 metals, its reflectance near 633 nm missed the measured one by 4 percentage points in the median, but by 19 to 28 in copper, TiN and AuAl₂, and in an earlier test by 38 in VN."}, "notes": ["The spectrum is that of independent particles, without local fields or spin–orbit coupling. The free electrons' damping isn't calculated, but taken as 0.1 eV. The transitions between bands are smeared by 0.1 eV, and their lifetimes, which would smooth peaks and dips, are left out.", "A reflectance is a flat surface's at normal incidence, and the colour is that of its mirror reflection in daylight. They and ε are means over polarisations. The film is free-standing and has that mean ε, and the sunlight is AM1.5G. The sphere is far smaller than the wavelength, and a value for a range is a mean over photon energy. The dip is the lowest clear local minimum from 390 to 750 nm, and its place is only rough.", "The lowest plasmon is taken as the first energy at which ε₁ rises through zero with an ε₂ under 2, or under 5 if that zero is sharp. The strongest peak of energy loss can lie far higher. Over 8 eV ε₁ often grazes zero, so the plasmon can be many eV wide, and another zero could have counted. Its energy hasn't been tested against measurement."], "values": {"unscreened_plasma_energy_of_free_electrons_eV": 4.79, "least_unscreened_plasma_energy_over_polarisations_eV": 4.56, "polarisation_of_plasmon_and_onset": "none, as they are those of the mean ε", "lowest_plasmon_eV": 13.52, "interband_onset_eV": null, "reflectance_percent": {"450 nm": 60, "550 nm": 55, "633 nm": 54, "650 nm": 54}, "permittivity_at_633_nm": {"ε1": -0.41, "ε2": 20}, "dip_in_reflectance": {"wavelength_nm": 690, "reflectance_percent": 52}, "interband_ε2": {"0.5 eV": 92, "0.75 eV": 47, "1 eV": 29, "1.25 eV": 19, "1.5 eV": 20, "2 eV": 19, "3 eV": 12, "5 eV": 5.2}, "plasmonic_quality_−ε1/ε2_at_633_nm": 0.02, "colour_CIELAB": {"L*": 80, "a*": -3, "b*": -4, "C*": 5}, "sunlight_absorbed_by_an_opaque_piece_percent": 36, "daylight_through_a_10_nm_film_percent": 20, "width_of_hyperbolic_range_eV": 0.0, "absorption_of_a_small_sphere_in_water_um2_per_um3": {"400 to 700 nm": 15, "700 to 1350 nm": 6.2}, "mean_interband_ε2_from_800_to_2500_nm": 36}, "structure": {"cell": {"a": 5.619, "c": 27.489}, "sites": [["Ca", "3a", 0, 0, 0], ["Ca", "3a", 0, 0, 0.1245], ["Ca", "3a", 0, 0, 0.499], ["Y", "3a", 0, 0, 0.6245], ["Al", "3a", 0, 0, 0.312], ["Al", "3a", 0, 0, 0.8119], ["Al", "9b", 0.1662, 0.8338, 0.8964], ["Al", "9b", 0.1675, 0.8325, 0.3944]], "relaxed_in": "r²SCAN", "starting_structure": "a calculated one from the Alexandria database"}, "ground_state": {"method": "r²SCAN", "program": "dft", "energy_above_hull_meV_per_atom": 8, "magnetic_order": "none"}, "notes_on_the_results": {"notes": ["The free electrons' plasma energy is 4.79 eV (4.9 across c and 4.6 along c). The mean ε₁ first rises through zero at 2.07 eV, but with an ε₂ of 20 that is too damped to count as a plasmon. The lowest zero that is sharp, or has little loss, is the plasmon at 13.52 eV.", "Up to 8 eV, the mean ε₂ of the transitions between bands has a local peak of 25 at 2.4 eV. It is already over 1 at 0.3 eV, the lowest energy that is looked at, so no onset is given. A clear window, in which it stays under 1 just above the plasmon, is looked for only where the plasmon lies under 5 eV.", "The absorption of a small sphere of it in water has no strong, clear peak between 0.5 and 5 eV, but rises to 72 μm² per μm³ by 5 eV. The sphere's plasmon needs ε₁ near −3.5 and a small ε₂.", "From 1.80 eV to 1.91 eV, ε₁ is negative for one polarisation and positive for another. But to count as hyperbolic it has to be larger in size than ε₂ in both, and no such range is 0.05 eV wide. Within that stretch it comes nearest at 1.84 eV, where ε is 0.32 + 19i across c and −0.81 + 18i along c."]}, "run_times": {"this_property": ["r²SCAN single point with independent-particle optics (12 atoms, 256 k-points, 128 bands, k·p interpolation between the k-points): 87 s on 4 vCPUs (AMD EPYC)."]}}